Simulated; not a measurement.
{"formula": "CsNa2MnO4", "space_group": "I-42m", "property": "magnetic ground state among collinear orders", "method": {"name": "r²SCAN+U (U = 1.7 eV on Mn)", "program": "dft", "known_error": "On oxides and halides with a U in our tests, it told rightly whether a magnet has a net moment or is an antiferromagnet in 158 of 184, missed measured ordered moments by 0.3 μB on average, and gave an order to 10 of 11 that really have none. Its competing phases and elements may have used any of our builds. Put on one zero, their energies agreed within 0.13 meV per atom in nine of ten, but about one magnetic run in fifty ended in another state."}, "notes": ["The moments are spins alone, and a site's is that within a sphere whose radius is about 0.4 of its atom's shortest bond.", "In our tests on oxides, the gap in r²SCAN with a U missed measured ones by 0.5 eV on average, and was about as often too wide as too narrow."], "caution": "Some of these results are doubtful; see the notes after them.", "structure": {"cell": {"a": 5.861, "c": 7.684}, "sites": [["Cs", "2a", 0, 0, 0], ["Na", "4d", 0, 0.5, 0.25], ["Mn", "2b", 0, 0, 0.5], ["O", "8i", 0.1662, 0.1662, 0.3708]], "relaxed_in": "r²SCAN+U (U = 1.7 eV on Mn)", "starting_structure": "a calculated one, made by putting other elements into a structure from the Materials Project or the Crystallography Open Database and relaxing it with the learned potential PET-OMat"}, "values": {"magnetic_order": "antiferromagnetic", "kind_of_order_is_decided_in_this_method": true, "net_moment_μB_per_formula_unit": 0.0, "site_moments_μB": {"Mn": [1.57, -1.57]}, "list_of_orders": [{"order": "the ground state's order (spins opposed in half of the Mn–Mn pairs at 5.65 Å and all at 5.86 Å)", "energy_meV_per_magnetic_atom": -1.3}, {"order": "spins opposed in all of the Mn–Mn pairs at 5.65 Å and none at 5.86 Å", "energy_meV_per_magnetic_atom": -1.1}, {"order": "spins opposed in half of the Mn–Mn pairs at 5.65 Å and half at 5.86 Å", "energy_meV_per_magnetic_atom": -1.0}, {"order": "parallel spins", "energy_meV_per_magnetic_atom": 0}]}, "ground_state": {"method": "r²SCAN+U", "program": "dft", "energy_above_hull_meV_per_atom": 30}, "notes_on_the_results": {"notes": ["By their coarse meshes of k-points, the list's energies can be several meV off.", "Spins are opposed in half of the Mn–Mn pairs at 5.65 Å and in all at 5.86 Å. The spins form alternating (110) layers, 4.1 Å apart.", "This is the lowest state found from five collinear starts. The list's distances and energies, per Mn, are from rougher runs with fewer k-points, on the structure relaxed from parallel spins. With the full k-points, and relaxed only where that promised a gain, this state lies 1.3 meV per Mn below parallel spins. Relaxing this order promised next to no gain, so its structure is the one to which the parallel start relaxed. The list leaves out the state without moments, which lies at +1577.", "The electrons with a U may settle in several states, and this is the lowest that a search found in this cell."]}}